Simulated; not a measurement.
{"step": "Al(CH3CH(CH2)CH3)3* + ScBr3* → Al(CH3CH(CH2)CH3)3Br* + ScBr2*", "abbreviations": {"CH3CH(CH2)CH3": "isobutyl, C4H9"}, "face": "Al₃Sc(111)", "about": "Part of a network of reactions for the thermal atomic layer deposition of Al3Sc on itself. The slab was cut from the crystal at rev-vdW-DF2's lattice (a = 4.094 Å), and is 7.3 Å thick, with its lowest 50% of atoms held and Al and Sc outermost. In rev-vdW-DF2 it had the lowest surface energy of 9 endings of 5 low-index faces that aren't polar, each in its smallest cell, at chemical potentials midway between those of the film's equilibria with its two neighbouring solids. In rev-vdW-DF2's tests of this slab with Cl, CO and an adatom, a finer k-mesh than the energies' moved an energy of adsorption by up to 0.03 eV (2.3%), a wider cell (where the site was the same) by 0.04 eV (2.8%), and more held layers by 0.11 eV (7.6%), where the percentages are of those energies' mean size.", "method": "Plane-wave PAW DFT in our DFT code. rev-vdW-DF2 made the structures and vibrations, from starts that learned potentials proposed, and r²SCAN+rVV10, optB88-vdW and RPBE are single points on those structures. optB88-vdW is close kin to rev-vdW-DF2, so their agreement shows little, and RPBE has no dispersion, so it binds large fragments too weakly. A star marks what is adsorbed. Each fragment is alone in its cell on a clean face, where a film that grows is crowded and rough. Energies are electronic, with no zero-point energy unless they say so. The slab is Al84Sc28, with its lowest 56 atoms held, in a cell of 2.03 nm² by 27.5 Å, with a dipole correction. Its k-mesh is 2×2 shifted for structures and 2×2 shifted for energies, which are extrapolated from a Gaussian smearing of 0.2 eV. Each energy had a search for lower electronic states. rev-vdW-DF2's also tested for a magnet, and the other methods have spin only where it found one. Wavenumbers are with the slab held still, so by the reduced mass the stretch of a bond to one of its atoms is too low, by up to about half where that atom is much the lighter. Reactants and products are each at their lowest found, and apart, from runs that aren't among those timed here. For a metal complex that any cycle doses, a whole silane, H2, O2, O3 and N2O, that is only among the forms in which it lands from the gas. Atoms count as bonded within 1.22 times the sum of their covalent radii plus 0.1 Å, and hollows of different stacking aren't told apart.", "search": "The learned potential PET-MAD began 36 scans and 80 guesses with the bonds half made, and refined the lowest, which it also tried at 24 other places. Another learned potential climbed from 32 copies of the lowest tops. DFT tried 4 of the lowest paths, and a lower one may exist. Moves between sites and conformers are taken to be faster than the step. One calculator jumped between all these structures, which is the likely cause of any warning on its trajectory's energy.", "known_errors": ["Against 15 barriers of small molecules on Ru, Rh, Ir and NiAl, derived from measurements (three are those of functionals that match molecular beams, one of them RPBE), the mean absolute error was 0.41 eV (46% of the mean size) in rev-vdW-DF2, 0.50 (55%) in r²SCAN+rVV10, 0.35 (39%) in optB88-vdW and 0.16 (18%) in RPBE. On average rev-vdW-DF2 put the 7 from the gas 0.56 eV (77%) too low, the 5 splittings on the surface 0.29 eV (31%) too low and the 3 recombinations 0.28 eV (22%) too high. In rev-vdW-DF2, 29 differences between them of over 0.2 eV (0.87 on average) were 58% off, and 86% had the right sign. So rev-vdW-DF2 missed our pass mark (0.2 eV and 25%, with differences under 50% off and 85% right in sign). RPBE met it. Trends between faces are barely tested. No measured case had a halogen, a precursor or a large ligand, or was on Mo or a silicide.", "In all 26 whole reactions that were checked against tabulated enthalpies (of metal halides, carbonyls and RuO₄), all four methods put the way from the gaseous precursor to the film too far uphill, by a mean 1.6 to 1.9 eV a molecule (47% to 57% of the mean size). Their spread doesn't show this error, and how it's shared among the steps is unknown.", "A random 162 steps were searched again on PET-MAD alone, about three times as hard and from another seed. In rev-vdW-DF2 its top was over 0.1 eV lower (about 14% of a typical barrier) in 24, and that much higher in 11. Only 10 of the lower ones were converged saddles that lead to the products, and those were at most 0.5 eV lower.", "As a test of the program alone, VASP made r²SCAN+rVV10 single points on the same structures for 1099 steps of smaller fragments without spin. Its barriers differed from our DFT code's by a mean 0.004 eV (0.6% of their mean size), and by at most 0.03."], "outcome": "In DFT a rough band between a minimum of the reactants and one of the products showed no saddle above both, so the top is the highest minimum on it.", "top_above_the_reactants_eV": {"rev-vdW-DF2": 1.24, "r²SCAN+rVV10": 1.32, "optB88-vdW": 1.19, "RPBE": 1.0, "range": "0.32 eV, 27% of their mean size (0.13 eV without RPBE)"}, "reaction_energy_eV": {"rev-vdW-DF2": 1.01, "r²SCAN+rVV10": 1.06, "optB88-vdW": 0.98, "RPBE": 1.01, "range": "0.08 eV, 8% of their mean size (0.08 eV without RPBE)", "signs": "agree"}, "rates": {"about": "By transition-state theory, at kT/h over the highest in free energy of the top and the two sides, with no tunnelling, diffusion or count of equivalent paths. Where two fragments meet, a constant is per site, and is to be multiplied by both coverages. The adsorbate's atoms vibrate harmonically on a rigid slab, with imaginary modes and those under 50 cm⁻¹ raised to that, which understates the entropy of what is loosely bound.", "°C": [200, 300, 400], "forward": {"rev-vdW-DF2_zero_point_change_to_the_top_eV": 0.0, "rev-vdW-DF2_prefactor_over_the_top_at_300_°C_per_s": "1.4e+14", "log10_rate_constant_per_s": {"rev-vdW-DF2": [0.9, 3.3, 5.0], "r²SCAN+rVV10": [0.1, 2.6, 4.4], "optB88-vdW": [1.4, 3.8, 5.4], "RPBE": [2.3, 4.3, 5.7], "range": [2.2, 1.7, 1.3], "range_without_RPBE": [1.3, 1.2, 1.0]}}, "backward": {"rev-vdW-DF2_zero_point_change_to_the_top_eV": 0.0, "rev-vdW-DF2_prefactor_over_the_top_at_300_°C_per_s": "1.0e+14", "log10_rate_constant_per_s": {"rev-vdW-DF2": [11.6, 12.1, 12.5], "r²SCAN+rVV10": [11.2, 11.8, 12.2], "optB88-vdW": [11.8, 12.3, 12.6], "RPBE": [13.0, 13.1, 13.1], "range": [1.8, 1.3, 0.9], "range_without_RPBE": [0.6, 0.5, 0.4]}}}, "in_rev-vdW-DF2": {"apart": {"Al(CH3CH(CH2)CH3)3*": "Al to 1 Al and 1 Sc; C to 1 Sc; H to 1 Sc", "ScBr3*": "Sc to 3 Al; Br to 1 Sc (×3)", "Al(CH3CH(CH2)CH3)3Br*": "Br to 1 Al and 1 Sc; C to 1 Sc; H to 1 Sc", "ScBr2*": "Sc to 3 Al and 2 Sc; Br to 1 Sc (×2)"}, "along_the_path": {"before": {"eV_against_the_top_on_the_structures_mesh": -0.99, "parting_Sc41–Br43_Å": 2.62, "forming_Al1–Br43_Å": 5.14, "bonded": "Al to 1 Al and 1 Sc; C to 1 Sc; H to 1 Sc (×2); Sc to 3 Al; Br to 1 Sc (×3)"}, "top": {"eV_against_the_top_on_the_structures_mesh": 0.0, "parting_Sc41–Br43_Å": 3.99, "forming_Al1–Br43_Å": 2.92, "bonded": "C to 1 Sc; H to 1 Sc; Sc to 3 Al and 1 Sc; Br to 1 Sc (×2); Br to 1 Al and 1 Sc"}, "after": {"eV_against_the_top_on_the_structures_mesh": 0.0, "parting_Sc41–Br43_Å": 3.99, "forming_Al1–Br43_Å": 2.92, "bonded": "C to 1 Sc; H to 1 Sc; Sc to 3 Al and 1 Sc; Br to 1 Sc (×2); Br to 1 Al and 1 Sc"}}, "at_the_top": {"bonds_to_the_slab_Å": {"C2–Sc(s)": [2.7], "H4–Sc(s)": [2.29], "Sc41–Al(s)": [2.73, 2.89, 2.9], "Sc41–Sc(s)": [3.69], "Br42–Sc(s)": [2.84], "Br43–Al(s)": [2.82], "Br43–Sc(s)": [2.85], "Br44–Sc(s)": [2.83]}, "own_bonds_Å": {"Al1–C2": 2.04, "C2–C5": 1.53, "C5–C7": 1.53, "C5–C11": 1.53, "Al1–C15": 1.99, "C15–C18": 1.54, "C18–C20": 1.53, "C18–C24": 1.53, "Al1–C28": 1.98, "C28–C31": 1.54, "C31–C33": 1.53, "C31–C37": 1.53, "Sc41–Br42": 2.59, "Al1–Br43": 2.92, "Sc41–Br44": 2.59}, "bader_charge_e": -0.9, "bader_charges_e": {"Al1": 2.21, "C2": -0.68, "C5": 0.05, "C7": 0.02, "C11": 0.02, "C15": -0.67, "C18": 0.09, "C20": 0.03, "C24": -0.01, "C28": -0.67, "C31": 0.09, "C33": 0.03, "C37": 0.02, "Sc41": 1.42, "Br42": -0.7, "Br43": -0.77, "Br44": -0.7}, "work_function_eV": {"clean": 4.43, "with_it": 4.26}, "d_band_centre_of_the_bonded_atoms_when_clean_eV": 1.96, "largest_move_of_a_slab_atom_Å": 0.29, "wavenumbers_cm-1": "26i 25 31 32 36 37 40 51 55 56 64 64 69 77 79 83 85 88 92 98 104 111 125 134 169 176 188 227 235 237 240 243 251 258 267 276 298 341 345 369 372 383 401 422 451 537 570 605 631 672 734 796 806 819 887 895 908 929 930 940 942 943 945 958 990 1009 1023 1053 1061 1110 1142 1147 1156 1160 1164 1174 1184 1190 1259 1294 1299 1301 1307 1317 1323 1342 1348 1357 1357 1362 1371 1380 1385 1417 1422 1429 1430 1433 1437 1444 1444 1447 1450 1452 1452 2516 2666 2823 2839 2846 2859 2880 2898 2899 2916 2919 2924 2924 2929 2930 2937 2976 2986 2987 2988 2992 2995 2995 3000 3003 3003 3005", "structure_Å": "Al1 0.00 0.00 3.76; C2 1.18 1.11 2.52; H3 1.85 0.40 1.99; H4 0.35 1.43 1.83; C5 1.97 2.34 3.00; H6 2.34 2.94 2.11; C7 3.24 1.94 3.75; H8 3.87 1.27 3.15; H9 2.99 1.41 4.69; H10 3.83 2.83 4.01; C11 1.10 3.31 3.81; H12 1.66 4.24 4.02; H13 0.82 2.86 4.77; H14 0.18 3.58 3.27; C15 -1.74 0.94 3.98; H16 -1.47 1.59 4.85; H17 -1.89 1.65 3.14; C18 -3.07 0.24 4.30; H19 -2.88 -0.69 4.86; C20 -3.99 1.12 5.15; H21 -4.19 2.07 4.63; H22 -3.52 1.36 6.12; H23 -4.95 0.63 5.36; C24 -3.81 -0.16 3.01; H25 -4.73 -0.72 3.23; H26 -3.18 -0.81 2.38; H27 -4.09 0.76 2.46; C28 0.80 -0.97 5.29; H29 1.40 -0.21 5.83; H30 -0.03 -1.22 5.98; C31 1.67 -2.22 5.09; H32 1.03 -3.01 4.66; C33 2.21 -2.75 6.43; H34 2.79 -3.67 6.29; H35 1.39 -2.96 7.13; H36 2.87 -2.00 6.90; C37 2.82 -1.97 4.12; H38 3.45 -2.88 4.00; H39 3.48 -1.16 4.48; H40 2.46 -1.69 3.11; Sc41 -1.89 -6.25 2.05; Br42 -0.92 -8.53 2.82; Br43 -0.69 -2.46 2.36; Br44 -4.28 -5.59 2.82; Sc(s) 1.61 2.13 0.05; Sc(s) -4.89 -5.43 0.06; Al(s) 0.03 -6.31 -0.12; Al(s) -2.80 -7.36 -0.28; Al(s) -2.21 -4.51 -0.23; Sc(s) -0.60 -9.13 0.07; Sc(s) 0.49 -3.49 -0.03; Al(s) -1.68 -1.50 -0.11"}}, "notes": ["Whatever has over nine atoms other than H is in a wider cell than the rest. Each energy is taken against its own cell's clean slab."], "run_times": ["a search for a fragment's poses with the learned potential PET-MAD (152 atoms): 2,147 s on 16 vCPUs (Intel Xeon).", "a search for a step's saddles with the learned potential PET-MAD (156 atoms): 14,052 s on 16 vCPUs (Intel Xeon).", "rev-vdW-DF2 search for a saddle and its ends in our DFT code, with the learned potential PET-MAD choosing the steps, 2 runs (156 atoms): 1,143 to 6,206 s each on 16 vCPUs (Intel Xeon).", "rev-vdW-DF2 relaxation of a slab in our DFT code (112 atoms): 53 s on 16 vCPUs (AMD EPYC).", "rev-vdW-DF2 single point on a slab in our DFT code, with a search for lower electronic states, 3 runs (112 to 156 atoms): 47 to 405 s each on 16 vCPUs (AMD EPYC).", "r²SCAN+rVV10 single point on a slab in our DFT code, with a search for lower electronic states, 2 runs (112 to 156 atoms): 153 to 175 s each on 16 vCPUs (AMD EPYC, Intel Xeon).", "optB88-vdW single point on a slab in our DFT code, with a search for lower electronic states, 2 runs (112 to 156 atoms): 37 to 46 s each on 16 vCPUs (AMD EPYC).", "RPBE single point on a slab in our DFT code, with a search for lower electronic states, 2 runs (112 to 156 atoms): 37 to 57 s each on 16 vCPUs (AMD EPYC).", "searches for saddles and their ends with a learned potential, and not DFT (156 atoms): 43 s on one shared H100.", "rev-vdW-DF2 force constants of an adsorbate by finite differences in our DFT code, 8 runs (156 atoms): 846 to 2,434 s each on 16 vCPUs (AMD EPYC, Intel Xeon)."]}